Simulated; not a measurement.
{"formula": "Sr2FeWO6", "space_group": "P-1", "property": "magnetic ground state among collinear orders", "method": {"name": "r²SCAN+U (U = 2.5 eV on Fe and 3 eV on W)", "program": "dft", "known_error": "On oxides and halides with a U in our tests, it told rightly whether a magnet has a net moment or is an antiferromagnet in 158 of 184, missed measured ordered moments by 0.3 μB on average, and gave an order to 10 of 11 that really have none. Its competing phases and elements may have used any of our builds. Put on one zero, their energies agreed within 0.13 meV per atom in nine of ten, but about one magnetic run in fifty ended in another state."}, "notes": ["The moments are spins alone, and a site's is that within a sphere whose radius is about 0.4 of its atom's shortest bond.", "A label such as Fe2 counts that element's sites, in the structure's order.", "The values with spin–orbit coupling rest on a further run, with no atom moved and the spins started along c. All the others leave it out.", "In our tests on oxides, the gap in r²SCAN with a U missed measured ones by 0.5 eV on average, and was about as often too wide as too narrow.", "With a U, an order of the d orbitals can distort a crystal far more than it really does."], "caution": "Some of these results are doubtful; see the notes after them.", "values": {"magnetic_order": "antiferromagnetic", "kind_of_order_is_decided_in_this_method": true, "net_moment_μB_per_formula_unit": 0.0, "site_moments_μB": {"Fe2": [3.48, -3.48], "Fe1": [3.47, -3.47], "O3": [0.04, -0.04], "O2": [0.03, -0.03]}, "with_spin_orbit": {"sizes_of_spin_moments_μB": {"Fe": 3.47}}, "without_it_on_the_same_k_points": {"sizes_of_spin_moments_μB": {"Fe": 3.47}}, "list_of_orders": [{"order": "the ground state's order (spins opposed in half of the Fe–Fe pairs at 5.59 Å, 2/3 at 5.65 Å and none at 5.67 Å)", "energy_meV_per_magnetic_atom": -4.0}, {"order": "spins opposed in half of the Fe–Fe pairs at 5.59 Å, 1/3 at 5.65 Å and all at 5.67 Å", "energy_meV_per_magnetic_atom": -3.8}, {"order": "parallel spins", "energy_meV_per_magnetic_atom": 0}, {"order": "spins opposed in all of the Fe–Fe pairs at 5.59 Å, 1/3 at 5.65 Å and all at 5.67 Å", "energy_meV_per_magnetic_atom": 2.2}]}, "structure": {"cell": {"a": 5.563, "b": 5.621, "c": 8.093, "alpha": 90.31, "beta": 90.75, "gamma": 90.05}, "sites": [["Sr", "2i", 0.0021, 0.5013, 0.2501], ["Sr", "2i", 0.4978, 0.9963, 0.2497], ["Fe", "1a", 0, 0, 0], ["Fe", "1h", 0.5, 0.5, 0.5], ["W", "1b", 0, 0, 0.5], ["W", "1e", 0.5, 0.5, 0], ["O", "2i", 0.0045, 0.9685, 0.2635], ["O", "2i", 0.2014, 0.7209, 0.5184], ["O", "2i", 0.217, 0.3002, 0.0078], ["O", "2i", 0.2798, 0.1956, 0.491], ["O", "2i", 0.3029, 0.7759, 0.9806], ["O", "2i", 0.493, 0.5313, 0.2364]], "relaxed_in": "r²SCAN+U (U = 2.5 eV on Fe and 3 eV on W)", "starting_structure": "a calculated one from the Materials Project"}, "ground_state": {"method": "r²SCAN+U", "program": "dft", "energy_above_hull_meV_per_atom": 0}, "notes_on_the_results": {"notes": ["By their coarse meshes of k-points, the list's energies can be several meV off.", "The crystal's relaxation began in space group C2/m with 20 atoms in the primitive cell, and didn't keep that symmetry.", "The lowest calculated mixture of competing phases rests on the fitted energy of Fe, with which that metal's compounds are usually off by 0.1 eV for each of its atoms, and seldom by over 0.3. Alloys and other metal-rich compounds of Fe are left out in r²SCAN+U, and one of them might lower the mixture.", "Spins are parallel out to 5.56 Å, and opposed in all of the Fe1–Fe1 pairs at 5.62 Å and in all of the Fe2–Fe2 pairs at 5.62 Å. The spins form alternating (0 1 −1) layers, 4.6 Å apart.", "This is the lowest state found from 16 collinear starts. The list's distances and energies, per Fe, are from rougher runs with fewer k-points, on one structure from earlier in the search, far from the final one. With the two compared states relaxed and with the full k-points, this state lies 4.9 meV per Fe below parallel spins. The list leaves out further states, from +2.6 up.", "Parallel spins gain 19.7 meV per Fe by a distortion that changes the crystal's symmetry, to which an opposed order led, and the comparison allows for that.", "The electrons with a U may settle in several states, and this is the lowest that a search found in this cell. The orbitals with a U have less symmetry than the starting structure, and the atoms were free to follow."]}}